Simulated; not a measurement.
{"formula": "La8As5P", "space_group": "I-4", "property": "relaxed structure and formation energy", "method": {"name": "r²SCAN+rVV10", "program": "dft"}, "notes": ["A learned potential took the relaxation's first steps, and DFT finished it. No distortion of lower symmetry was looked for, except any that an order of spins or orbitals brings, so the crystal may be unstable against one.", "The hull is built from a list of measured and predicted phases of these elements, in the same method. Most of those were relaxed by a learned potential and then loosely by DFT, which in a few left the potential's cell as it was.", "The states at the Fermi level are averaged over about 0.1 eV.", "A label such as La1 counts that element's sites, in the structure's order.", "The formation energy is relative to double hcp La, grey As and black P (measured enthalpies usually start from red P or else from white P, which lies higher).", "Our list of phases has no other structure of this formula, so none was compared."], "values": {"formation_energy_eV_per_atom": -1.55, "energy_above_hull_meV_per_atom": 22, "cohesive_energy_eV_per_atom": 5.31, "band_gap_eV": 0.0, "states_at_fermi_level_per_eV_per_atom": 1.05, "unenhanced_sommerfeld_coefficient_mJ_per_K2_per_mol_of_atoms": 2.48, "density_g_per_cm3": 6.58, "volume_Å3_per_atom": 27.34, "magnetic_order": "none", "dimensions_of_bonding": 3, "is_polar": false, "nearest_neighbours_Å": {"La–P": 2.96, "La–As": 3.02}, "neighbours": {"La1": "1 P at 2.96 Å, 5 As (2 at 3.03, 1 at 3.32 and 2 at 3.34 Å) and 5 La at 3.52 to 3.99 Å [LaPAs₅ octahedron, uneven bonds, angles 79 to 108°]", "La2": "5 As at 3.02 to 3.34 Å, 1 P at 3.32 Å and 5 La at 3.52 to 3.99 Å [LaAs₅P octahedron, uneven bonds, angles 80 to 108°]", "As1": "8 La (4 at 3.02 and 4 at 3.34 Å)", "As2": "8 La at 3.03 to 3.34 Å", "P": "8 La (4 at 2.96 and 4 at 3.32 Å)"}, "lowest_mixture_of_other_formulas": [{"formula": "LaAs", "space_group": "Fm-3m", "share_of_atoms": 0.686, "formation_energy_eV_per_atom": -1.834, "structure_is_from": "the Materials Project"}, {"formula": "La7AsP5", "space_group": "Cmcm", "share_of_atoms": 0.186, "formation_energy_eV_per_atom": -1.694, "structure_is_from": "Alexandria"}, {"formula": "La", "share_of_atoms": 0.129}], "energy_above_that_mixture_meV_per_atom": 22}, "structure": {"cell": {"a": 9.137, "c": 9.169}, "sites": [["La", "8g", 0.0686, 0.1882, 0.3053], ["La", "8g", 0.0678, 0.3186, 0.9442], ["As", "2a", 0, 0, 0], ["As", "8g", 0.1226, 0.2488, 0.6253], ["P", "2c", 0, 0.5, 0.25]], "relaxed_in": "r²SCAN+rVV10", "before_relaxation": {"source": "a guess, made by putting other elements into another crystal's structure, and relaxing or resizing it with learned potentials", "space_group": "I-4", "cell": {"a": 9.178, "c": 9.185}, "sites": [["La", "8g", 0.0663, 0.1884, 0.3074], ["La", "8g", 0.0657, 0.3174, 0.9425], ["As", "2a", 0, 0, 0], ["As", "8g", 0.1241, 0.2492, 0.6253], ["P", "2c", 0, 0.5, 0.25]]}}, "notes_on_the_results": {"notes": ["Through its 5 As and 1 P, each La shares faces with 5 La, edges with 6 La, and corners with 15 La (La–P/As–La 131 to 161°).", "The relaxed crystal is itself among the listed phases, one built by analogy with a form of La₈SiAs₅.", "No lower state came from starting with parallel or opposed spins. The first, coarse run had moments, which died in the relaxation."], "on_the_method": {"known_error": "On compounds with a large volume per atom in our tests, it missed measured formation enthalpies by 0.06 eV per atom and volumes by 1.7% on average. Its competing phases and elements may have used any of our builds. Put on one zero, their energies agreed within 0.13 meV per atom in nine of ten, but about one magnetic run in fifty ended in another state."}}, "run_times": {"relaxation_and_ground_state": ["The learned potential PET-MAD, first guess at the structure, which DFT may not use (14 atoms): 10 s on 4 vCPUs (Intel Xeon).", "r²SCAN+rVV10 single point, 2 runs (14 atoms): 21 s (96 k-points, light settings) and 32 s (3×3×3 k-mesh, spin-polarised) on 4 vCPUs (Intel Xeon).", "r²SCAN+rVV10 single point, 16 runs (14 atoms): from 13 s to 78 s (both of those: 96 k-points, spin-polarised, light settings) on 16 vCPUs, summing to 8.7 min.", "r²SCAN+rVV10 relaxation, 2 runs (14 atoms, 96 k-points, spin-polarised, 5 steps): 45 to 59 s each on 16 vCPUs (AMD EPYC).", "r²SCAN+rVV10 single point with band energies (14 atoms, 108 k-points, bands at 89 k-points): 24 s on 16 vCPUs (AMD EPYC).", "Together these used 2.9 vCPU-hours."]}}